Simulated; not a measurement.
{"formula": "LiCo2Ge", "space_group": "Fm-3m", "property": "magnetic moments under pressure", "method": {"name": "r²SCAN, from cells of slightly less and more volume with the shape and atoms relaxed, at 0 K", "program": "dft", "known_error": "In our tests of r²SCAN on three strongly magnetic metals, the net moment's fall with pressure was within 12% of the measured one in two of them, but three times too small in YFe₂, and in 29 crystals whose d ln m/d ln V was 1 or more, another meta-GGA found no magnetic order in half, and typically differed by a factor of two in the rest."}, "notes": ["The remaining notes are on the crystal's structure and ground state.", "r²SCAN puts the magnetic metals Cr, Fe and Co too low in energy beside many of their compounds, so one that has been made can seem unstable, most of all where that element is among its competing phases."], "caution": "The crystal's structure or ground state is in some doubt; see the notes after the results.", "structure": {"cell": {"a": 5.564}, "sites": [["Li", "4a", 0, 0, 0], ["Co", "8c", 0.25, 0.25, 0.25], ["Ge", "4b", 0.5, 0.5, 0.5]], "relaxed_in": "r²SCAN", "starting_structure": "a measured one from the Crystallography Open Database"}, "values": {"log_moment_slope_with_log_volume": 9.22, "hydrostatic_bulk_modulus_GPa": 130}, "ground_state": {"method": "r²SCAN", "program": "dft", "energy_above_hull_meV_per_atom": 95, "magnetic_order": "antiferromagnetic"}, "notes_on_the_results": {"notes": ["With 2% less and more volume (steps of 0.02 in ln V), and the shape and atoms relaxed, in the same magnetic order, the pressure changes by +2.73 and −2.46 GPa, which is a bulk modulus of 130 GPa.", "The integral of the spin density's size, which is 0.34 μB per atom, changes by −19.80% when squeezed and by +17.10% when stretched, so d ln m/d ln V is 9.22.", "The remaining notes are on the crystal's structure and ground state.", "Its volume ends 6% smaller than in the measured structure from which it began, which is beyond the usual error.", "DFT often gives a metal weak moments that the real one lacks, so this one's may not be real."]}, "run_times": {"this_property": ["r²SCAN relaxation in a fixed cell, 6 runs (8 atoms, 1,323 k-points, spin-polarised): from 9 s (1 step) to 15 s (3 steps) on 16 vCPUs (AMD EPYC), summing to 72 s."]}}